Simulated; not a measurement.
{"formula": "Sr3Ag4In4", "space_group": "Immm", "property": "Bader charges", "method": {"name": "r²SCAN, with Bader's analysis of the density", "program": "our DFT code", "known_error": "In our tests on over 100 crystals, our DFT code's and VASP's mean charges of an element differed by 0.01 e in the median, and by about 0.3 e at most, in perchlorates, where our DFT code's match a calculation with all the electrons."}, "notes": ["Sites are numbered by element in the order of the structure's list, and are given only where an element's atoms differ by 0.05 e or more.", "A Bader charge is not an oxidation state: in a salt it's usually smaller, and in an alloy it also counts how the atoms share the space.", "Our own script averages the atoms' charges, and gives any maximum of the density on a bond between two like atoms of a non-metal or metalloid to those atoms.", "Electrons between the atoms, as in an electride, count as an atom's unless the density has a maximum there."], "values": {"mean_charges_e": {"Sr": 1.37, "Ag": -0.83, "In": -0.19}, "charges_of_unlike_sites_e": {"Sr1": 1.41, "Sr2": 1.35, "Ag1": -0.93, "Ag2": -0.74}, "mean_basin_volumes_Å3": {"Sr": 20.8, "Ag": 29.1, "In": 27.8}}, "structure": {"cell": {"a": 4.697, "b": 7.832, "c": 15.77}, "sites": [["Sr", "2a", 0, 0, 0], ["Sr", "4j", 0.5, 0, 0.3722], ["Ag", "4h", 0, 0.1837, 0.5], ["Ag", "4i", 0, 0, 0.2169], ["In", "8l", 0, 0.3057, 0.3293]], "relaxed_in": "r²SCAN", "starting_structure": "a calculated one from the Alexandria database"}, "ground_state": {"method": "r²SCAN", "program": "our DFT code", "energy_above_hull_meV_per_atom": 41, "magnetic_order": "none"}, "run_times": {"this_property": ["Our DFT code, r²SCAN single point with Bader charges (11 atoms, 384 k-points): 16 s on 16 vCPUs (AMD EPYC)."]}}